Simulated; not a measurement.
{"formula": "LiTlCaO3", "space_group": "P2_1/m", "property": "spin–orbit splittings at the band edges", "method": {"name": "r²SCAN with spin–orbit coupling", "program": "dft", "known_error": "In our tests on 11 semiconductors with no atom heavier than tellurium, r²SCAN's split-off energies were typically 5% under the measured ones (in Carrier and Wei, arXiv:cond-mat/0403409), while its gaps are usually too narrow, and its spin splittings have had only one test against measurement (Sakano et al., arXiv:1205.3005)."}, "notes": ["The bands, and so the gap, were made self-consistent with spin–orbit coupling, with no atom moved.", "The crystal has an inversion, which with time reversal keeps every level twofold, so no band's spins are split.", "Coordinates of k are in the reciprocal axes of the conventional cell.", "The remaining notes are on the crystal's structure and ground state.", "The gap in r²SCAN is typically 20 to 30% too narrow, by our tests."], "values": {"r²SCAN_gap_without_the_coupling_eV": 1.57, "r²SCAN_gap_with_the_coupling_eV": 1.57, "valence_top_at": "zone-boundary point k = (0.5, 0, −0.5)", "conduction_bottom_at": "Γ", "valence_spin_splitting_meV": 0, "valence_spin_splitting_coefficient_α_eV_Å": 0, "conduction_spin_splitting_meV": 0, "conduction_spin_splitting_coefficient_α_eV_Å": 0}, "structure": {"cell": {"a": 6.882, "b": 3.317, "c": 6.861, "beta": 101.34}, "sites": [["Li", "2e", 0.0874, 0.25, 0.0895], ["Tl", "2e", 0.6851, 0.25, 0.6584], ["Ca", "2e", 0.7106, 0.25, 0.1711], ["O", "2e", 0.3472, 0.25, 0.584], ["O", "2e", 0.3608, 0.25, 0.1054], ["O", "2e", 0.9973, 0.25, 0.8132]], "relaxed_in": "r²SCAN", "starting_structure": "a calculated one from the Alexandria database"}, "ground_state": {"method": "r²SCAN", "program": "dft", "energy_above_hull_meV_per_atom": 79, "magnetic_order": "none"}, "notes_on_the_results": {"notes": ["Without the coupling, neither edge is a threefold level that lies clear of the other bands, so no split-off energy is given."]}, "run_times": {"this_property": ["r²SCAN+SOC single point with band energies (12 atoms, 72 k-points, with a search for the band edges over many further k-points): 14 s on 16 vCPUs (Intel Xeon)."]}}